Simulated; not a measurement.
{"formula": "GaAl2As3", "space_group": "Cc", "property": "point defect", "of": {"defect": "Al vacancy", "site": ["Al", "4a", 0.4993, 0.0834, 0.4999]}, "method": {"name": "HSE06 supercell at one k-point, with the atoms held where r²SCAN left them after a search in PBEsol, and corrected for its size", "program": "VASP 6.6.1, with our DFT code for the band gap and the permittivities, and pydefect 0.10.1 for the correction", "known_error": "This sort of defect wasn't checked systematically, but donors' levels deeper than 0.1 eV were 0.3 eV from measured ones on average, and anion vacancies' 0.5 eV."}, "notes": ["At a charge of −1 or above, the vacancy's holes can bond the anions around it in many ways. So further starting structures brought those anions together, or moved one towards the empty site. The most promising new structures, if any, were also relaxed in r²SCAN, and count where it finds them clearly lower. A still lower one isn't ruled out.", "The remaining notes are on the crystal's structure and ground state.", "The gap in r²SCAN is typically 20 to 30% too narrow, by our tests."], "caution": "Some of these results are doubtful; see the notes after them.", "values": {"host_band_gap_eV": 2.08, "stable_charges": [1, -1, -2, -3], "further_charges_may_be_stable": true, "transition_levels": [{"charges": "+1/-1", "above_valence_band_eV": 0.7, "below_conduction_band_eV": 1.38}, {"charges": "-1/-2", "above_valence_band_eV": 0.98, "below_conduction_band_eV": 1.1}, {"charges": "-2/-3", "above_valence_band_eV": 1.29, "below_conduction_band_eV": 0.79}]}, "structure": {"cell": {"a": 6.948, "b": 12.043, "c": 6.948, "beta": 109.41}, "sites": [["Ga", "4a", 0, 0.0831, 0], ["Al", "4a", 0.0001, 0.2499, 0.4999], ["Al", "4a", 0.4993, 0.0834, 0.4999], ["As", "4a", 0.3745, 0.4166, 0.1248], ["As", "4a", 0.3749, 0.2501, 0.6251], ["As", "4a", 0.3752, 0.0834, 0.125]], "relaxed_in": "r²SCAN", "starting_structure": "a calculated one from the Alexandria database"}, "ground_state": {"method": "r²SCAN", "program": "our DFT code", "energy_above_hull_meV_per_atom": 3, "magnetic_order": "none"}, "notes_on_the_results": {"notes": ["Charges from +1 to −3 were calculated, in a supercell of 48 atoms whose images lie 10.6 Å apart. There, at one mean-value k-point, away from Γ, VASP relaxed 37 defect structures with PBEsol, and then, with r²SCAN, the best at each charge that the defect held. A relaxation stops, often at its first step in the second functional, once it is predicted to gain under 4 meV more in the first or 8 meV in the second, and that gain is counted. One that runs out of steps may have up to 50 meV left. The size correction (after Kumagai and Oba) uses a static permittivity of 11.2. Of two sites it is on the one that is lowest at a charge of −3, by 0.00 eV in PBEsol. Its other charges were started only there, and on another site its levels may differ.", "VASP then ran HSE06 on five of the defect's structures and on the perfect cell, with the atoms held. Those are the states that were stable in r²SCAN or might become so, and the hybrid hasn't tested any other charge. The valence-band top is the perfect cell's highest level, moved by r²SCAN's step from its k-point to the true top, and the gap of 2.1 eV is HSE06's by our DFT code.", "A hybrid can put a charge's structures and spins in another order than r²SCAN does, and tends to favour bonds between anions. So any other one that r²SCAN had relaxed was to be repeated too, if by r²SCAN's differences of energy it would come within 0.2 eV of being stable in HSE06, or within 0.8 eV where it has more such bonds than r²SCAN's choice. None came so near.", "As the Fermi level rises through the gap, the defect's charge goes from +1 to −1, then −2, then −3. (+1/−1) lies 0.70 eV above the valence-band top and 1.38 eV below the conduction-band bottom. It takes more than one electron at once (negative U), and there the charge 0 lies 0.51 eV higher. (−1/−2) lies 0.98 eV above the valence-band top and 1.10 eV below the conduction-band bottom. (−2/−3) lies 1.29 eV above the valence-band top and 0.79 eV below the conduction-band bottom.", "Counting from the valence-band top, the study from r²SCAN's energies, in the same gap, has (+1/−1) at 0.66 eV; (−1/−2) at 0.78 eV; (−2/−3) at 1.30 eV. Not all of that study's levels are settled.", "At a charge of −3, its 4 nearest As (at first 2.46 Å away) move about 0.25 Å inwards. At a charge of −2, with one unpaired electron and 43% of the atoms' spin on one As, its 4 nearest As (at first 2.46 Å away) move about 0.2 Å inwards. At a charge of −1, with two unpaired electrons and 53% of the atoms' spin on two As, its 4 nearest As (at first 2.46 Å away) move by up to 0.3 Å inwards. At a charge of +1, one As atom nearby moves 2.3 Å, into the empty site, and then has 3 As at 2.51 Å.", "No charge more positive than +1 was calculated, though one was stable low in the gap for most such vacancies that we took further, so a level may be missing. Each charge's spin was chosen at a k-point that splits degenerate levels, and in PBEsol unless another came close there, so a higher one may be the true one. At a charge of +1 it has in effect become As on Al's site beside a vacancy of As. No barrier to that change was calculated, so a plain vacancy may persist, with other levels. Only the nearest neighbours are listed, so longer bonds may be left out."]}, "run_times": {"this_property": ["Our DFT code, r²SCAN single point (12 atoms, 36 k-points): 12 s on 4 vCPUs (AMD EPYC).", "Our DFT code, HSE06 single point with band energies (12 atoms, 36 k-points, bands at 1 k-point): 69 s on 16 vCPUs (AMD EPYC).", "Our DFT code, r²SCAN single point with band energies (12 atoms, 80 k-points, bands at 4 k-points): 15 s on 4 vCPUs (AMD EPYC).", "Our DFT code, r²SCAN DFPT Γ-point phonons, permittivity and Born charges with their ground state (12 atoms, 4×4×4 k-mesh, 6×6×6 k-mesh for the density and further k-points of its own for the field's response): 83 s on 16 vCPUs (AMD EPYC).", "pydefect, finite-size charge corrections, 43 runs: 2 to 3 s each on 4 vCPUs, summing to 91 s.", "Its runs, timed or not, include those on the perfect crystal, and the semilocal search for the defect's structures."]}}